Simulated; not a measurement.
{"formula": "Ba2WO3F4", "space_group": "Cc", "property": "vacancy", "of": {"defect": "W vacancy", "charge": 0}, "method": {"name": "r²SCAN supercell, relaxed in a fixed cell", "program": "dft", "known_error": "In 25 pure metals the vacancy's energy was 0.3 eV from the measured one on average and up to 1.1 eV off, and five vacancies other than O's in compounds with a gap were 0.2 to 1.1 eV too low; no alloy or metallic compound was checked, and of magnetic compounds only two oxides, whose O vacancies were 0.3 and 0.9 eV too high."}, "notes": ["It is in a supercell of 80 atoms that repeats every 11.5 Å.", "In the compound the chemical potential of W is at most its element's, and wherever it is lower, the vacancy costs less by as much.", "Only the neutral defect was calculated, though in a crystal with a gap a charged one may cost less.", "The values leave out spin–orbit coupling.", "The remaining notes are on the crystal's structure and ground state.", "In a wide-gap oxide of Ti, V, Nb, Ta, Mo or W, the gap in r²SCAN is typically 0 to 15% below the measured edge of absorption, by our tests.", "With spin–orbit coupling a gap in r²SCAN is usually too narrow, so it needn't be nearer the real one than the gap without."], "caution": "Some of these results are doubtful; see the notes after them.", "values": {"formation_energy_with_its_atom_put_in_its_element_eV": 13.54, "element_as": "bcc W (space group Im-3m)", "change_of_net_moment_muB": 0.0}, "structure": {"cell": {"a": 11.481, "b": 9.438, "c": 7.186, "beta": 126.06}, "sites": [["Ba", "4a", 0, 0.1181, 0], ["Ba", "4a", 0.2076, 0.3246, 0.6716], ["W", "4a", 0.3827, 0.031, 0.5483], ["O", "4a", 0.0583, 0.4077, 0.1783], ["O", "4a", 0.2833, 0.1835, 0.3929], ["O", "4a", 0.3674, 0.0607, 0.7919], ["F", "4a", 0.0022, 0.1507, 0.3785], ["F", "4a", 0.1886, 0.0834, 0.893], ["F", "4a", 0.32, 0.4628, 0.0567], ["F", "4a", 0.4619, 0.1664, 0.1905]], "relaxed_in": "r²SCAN", "starting_structure": "a calculated one from the Materials Project"}, "ground_state": {"method": "r²SCAN", "program": "dft", "energy_above_hull_meV_per_atom": 0, "magnetic_order": "none"}, "notes_on_the_results": {"notes": ["Those differ slightly, which adds to the error of any difference between the runs, and can by itself fail a check.", "With no atom moved, it would take 24.30 eV in a run without spin, and perhaps far less with spin.", "Relaxing moves the nearest atoms: 4 O by 0.14 to 0.78 Å inwards; 1 F by 0.45 Å outwards. That counts only the distance from the site, and the whole move is up to 1.83 Å. The distances that shorten by 0.4 Å or more, to under 3.6 Å, are 1 O–O from 2.70 to 1.24 Å, 1 Ba–F from 3.01 to 2.58 Å, 1 O–O from 2.77 to 1.36 Å, 1 Ba–F from 3.44 to 2.97 Å, 1 Ba–O from 5.27 to 3.54 Å, 1 O–W from 4.34 to 3.00 Å and 10 more, which may include new bonds.", "The crystal's gap in r²SCAN is 4.24 eV, and the vacancy leaves 2.0 empty states in it, about 1.6 eV above the valence band. Its filled levels lie up to about 0.2 eV above the valence band.", "Many real oxides, nitrides and halides trap a hole on one or two anions beside a cation's vacancy, and a functional without exact exchange tends to spread it. So such a vacancy's empty levels may lie much deeper in the gap, and nothing here shows that it is a shallow acceptor.", "A learned potential (PET-OMat) gave DFT its first guess. It also pushed the atoms around this vacancy to look for other minima, and the lowest that it reached in that way led DFT to a higher form. DFT also started from the undistorted crystal, and that gave the form that counts. Ten further starting structures for DFT had a new bond or two between the vacancy's anions, or one anion moved into the empty site. Those gave no clearly lower form. Also relaxed: the same site from a starting structure with bonded anions, 0.41 eV higher (its largest move is O's 1.69 Å, its shortest new contact is O–O at 1.21 Å and its highest filled level lies about 0.5 eV above the valence band); the same site from a starting structure with bonded anions, 0.58 eV higher (its largest move is O's 2.60 Å, its shortest new contact is O–O at 1.21 Å and its highest filled level lies about 0.6 eV above the valence band); the same site from a pushed guess, 0.63 eV higher (its largest move is O's 1.83 Å, its shortest new contact is O–O at 1.24 Å and its highest filled level lies about 0.6 eV above the valence band); the same site from its first guess, 0.67 eV higher; the same site from a starting structure with an anion in the empty site, 0.95 eV higher; the same site from a starting structure with bonded anions, 1.15 eV higher; the same site from a starting structure with bonded anions, 1.24 eV higher; the same site from a starting structure with an anion in the empty site, 1.43 eV higher; the same site from a starting structure with bonded anions, 1.99 eV higher; the same site from a starting structure with an anion in the empty site, 2.36 eV higher."]}, "run_times": {"this_property": ["The learned potential PET-OMat, relaxations of a supercell with a vacancy (79 atoms, 1 defect position): 5.1 min on 16 vCPUs (AMD EPYC).", "r²SCAN relaxation in a fixed cell, 19 runs (4 k-points): from 28 s (80 atoms, 6 steps) to 6.1 min (79 atoms, spin-polarised, 51 steps) on 16 vCPUs (AMD EPYC), summing to 28 min.", "r²SCAN single point, 28 runs (79 atoms): from 17 s (4 k-points) to 81 s (4 k-points, spin-polarised) on 16 vCPUs (AMD EPYC), summing to 18 min.", "r²SCAN single point, 2 runs (20 atoms): 15 s (16 k-points) and 27 s (4×4×4 k-mesh) on 4 vCPUs (AMD EPYC).", "r²SCAN single point, 3 runs (79 atoms, 4 k-points, spin-polarised): 89 s to 2.6 min each on 16 vCPUs (AMD EPYC), summing to 5.9 min.", "Together these used 15 vCPU-hours.", "Its runs, timed or not, include those on the perfect crystal, but not any shared ones behind its element's energy."]}}